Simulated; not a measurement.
{"formula": "FePaSi2O8", "space_group": "I-4m2", "property": "Bader charges", "method": {"name": "r²SCAN+U (U = 2.5 eV on Fe), with Bader's analysis of the density", "program": "our DFT code", "known_error": "In our tests on over 100 crystals, our DFT code's and VASP's mean charges of an element differed by 0.01 e in the median, and by about 0.3 e at most, in perchlorates, where our DFT code's match a calculation with all the electrons."}, "notes": ["A Bader charge is not an oxidation state: in a salt it's usually smaller, and in an alloy it also counts how the atoms share the space.", "Our own script averages the atoms' charges, and gives any maximum of the density on a bond between two like atoms of a non-metal or metalloid to those atoms.", "The values leave out spin–orbit coupling.", "The remaining notes are on the crystal's structure and ground state.", "Few compounds of Pa have been made, so a missing competing phase is likelier than usual.", "In our tests on oxides, the gap in r²SCAN with a U missed measured ones by 0.5 eV on average, and was about as often too wide as too narrow.", "r²SCAN+U can choose the wrong magnetic order, or give one to a crystal that really has none."], "values": {"mean_charges_e": {"Fe": 2.05, "Pa": 3.13, "Si": 3.31, "O": -1.48}, "mean_basin_volumes_Å3": {"Fe": 8.0, "Pa": 14.1, "Si": 2.8, "O": 13.5}}, "structure": {"cell": {"a": 6.664, "c": 6.132}, "sites": [["Fe", "2a", 0, 0, 0], ["Pa", "2c", 0, 0.5, 0.25], ["Si", "2b", 0, 0, 0.5], ["Si", "2d", 0, 0.5, 0.75], ["O", "8i", 0.181, 0, 0.6754], ["O", "8i", 0.3108, 0, 0.0784]], "relaxed_in": "r²SCAN+U (U = 2.5 eV on Fe)", "starting_structure": "a calculated one from the Alexandria database"}, "ground_state": {"method": "r²SCAN+U", "program": "our DFT code", "energy_above_hull_meV_per_atom": 110, "magnetic_order": "antiferromagnetic"}, "run_times": {"this_property": ["Our DFT code, r²SCAN+U single point with Bader charges (24 atoms, 128 k-points, spin-polarised): 49 s on 16 vCPUs (Intel Xeon)."]}}